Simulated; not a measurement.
{"formula": "HfZrCSb", "space_group": "P-6m2", "property": "orbital make-up of the electronic states", "method": {"name": "r²SCAN, with Löwdin's projections of the states", "program": "our DFT code", "known_error": "In our tests on 61 crystals, our DFT code and VASP agreed within 0.05 eV on a centre and 1 point on a share nine times in ten, but another choice of orbitals often changes a share by 10 to 60% of itself, and typically moves a centre by 0.1 eV, or by 0.3 for an early metal's d and 0.7 for a metal's p."}, "notes": ["Our DFT code projects the states on free atoms' orbitals, made orthogonal by Löwdin's method, and our own script averages over energy, so counts and shares are approximate.", "A shell's centre is the mean energy of the middle 80% of its filled states, over all its element's atoms, and its marks are the means around their 10% and 90% points. Its count includes its share of the bonds, so a formally empty shell has one too.", "Energies are from the Fermi level, and states are counted down to −17 eV. A shell may have gaps between its marks, so its centre is a mean and needn't be a level. Weight in a distant band can pull a mark far out, and the centre too.", "Densities of states are of both spins, and are converged to about 5%, except beside narrow peaks and in dips. Those at the Fermi level are averaged over about 0.1 eV, so beside a steep edge they take in its tail.", "The rest of the states lies in shells that aren't named, such as most elements' outer s, or in no orbital, as between the atoms. Most metals' empty p shells aren't projected on, so their neighbours' counts and shares take in part of that weight.", "These states are calculated without spin–orbit coupling, which would split Hf 5d and Sb 5p."], "values": {"filled_shells": {"Hf 5d": {"electrons_per_atom": 3.0, "centre_eV": null, "lower_mark_eV": null, "upper_mark_eV": -0.5}, "Zr 4d": {"electrons_per_atom": 3.0, "centre_eV": -2.84, "lower_mark_eV": null, "upper_mark_eV": -0.5}, "C 2p": {"electrons_per_atom": 3.3, "centre_eV": -3.52, "lower_mark_eV": -5.1, "upper_mark_eV": -2.6}, "Sb 5s": {"electrons_per_atom": 1.6, "centre_eV": -9.94, "lower_mark_eV": -11.7, "upper_mark_eV": -6.2}, "Sb 5p": {"electrons_per_atom": 3.5, "centre_eV": -3.43, "lower_mark_eV": -6.2, "upper_mark_eV": -0.8}}, "states_at_the_fermi_level_per_eV_per_atom": 0.46, "mean_states_per_eV_per_atom_in_ranges_from_the_fermi_level": {"−1.5 to 0 eV": 0.36, "−0.3 to 0 eV": 0.53, "0 to 0.3 eV": 0.43, "0 to 1.5 eV": 0.4}, "shares_at_the_fermi_level_percent": {"Zr 4d": 31, "Sb 5p": 31, "Hf 5d": 28, "C 2p": 5, "Sb 5s": 1, "the rest": 4}, "states_at_the_fermi_level_per_eV_per_atom_of_its_element": {"Hf 5d": 0.51, "Zr 4d": 0.57, "C 2p": 0.097, "Sb 5s": 0.024, "Sb 5p": 0.56}}, "structure": {"cell": {"a": 3.442, "c": 13.791}, "sites": [["Hf", "2g", 0, 0, 0.3391], ["Zr", "2h", "1/3", "2/3", 0.164], ["C", "2i", "2/3", "1/3", 0.2554], ["Sb", "1a", 0, 0, 0], ["Sb", "1d", "1/3", "2/3", 0.5]], "relaxed_in": "r²SCAN", "starting_structure": "a calculated one from the Open Quantum Materials Database"}, "ground_state": {"method": "r²SCAN", "program": "our DFT code", "energy_above_hull_meV_per_atom": 81, "magnetic_order": "none"}, "notes_on_the_results": {"notes": ["Part of Hf 5d lies far down, among the s bands, which pull its lower mark down to −9.1 eV, and can pull its centre too, which comes out at −3.34 eV, so neither is given as a value.", "Part of Zr 4d lies far down, among the s bands, which pull its lower mark down to −7.9 eV, so that isn't given as a value.", "Within 1.5 eV of the Fermi level the density of states, per eV and atom and averaged over about 0.1 eV, is highest (0.56) at −0.20 eV. Within 1.5 eV of the Fermi level it is lowest (0.22) at −1.20 eV."]}, "run_times": {"this_property": ["Our DFT code, r²SCAN single point with density of states (8 atoms, 432 k-points, 2,420-point k-mesh for the density of states): 63 s on 4 vCPUs (AMD EPYC)."]}}